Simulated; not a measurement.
{"fragment": "CH3CH(C)NCHCNCCH2", "formula": "C7H7N2", "face": "Ni(111)", "about": "Part of a network of reactions for the thermal atomic layer deposition of Ni on itself. The slab was cut from the crystal at rev-vdW-DF2's lattice (a = 3.497 Å), and is 6.1 Å thick, with its lowest 50% of atoms held. It's a magnet in rev-vdW-DF2, with up to 0.7 μB on an atom, and the learned potentials that proposed its structures take no spin. In rev-vdW-DF2's tests of this slab with Cl, CO and an adatom, a finer k-mesh than the energies' moved an energy of adsorption by up to 0.01 eV (0.8%), a wider cell (where the site was the same) by 0.007 eV (0.4%), and more held layers by 0.01 eV (0.6%), where the percentages are of those energies' mean size. r²SCAN+rVV10 makes the clean slab a stronger magnet than rev-vdW-DF2 does (0.81 μB an atom against 0.65), and can stand apart on it: counted from CH₄ and H₂, it puts a C atom 0.48 eV higher, against at most 0.13 on the pure metals without spin.", "method": "Plane-wave PAW DFT. rev-vdW-DF2 made the structures and vibrations, from starts that learned potentials proposed, and r²SCAN+rVV10, optB88-vdW and RPBE are single points on those structures. optB88-vdW is close kin to rev-vdW-DF2, so their agreement shows little, and RPBE has no dispersion, so it binds large fragments too weakly. A star marks what is adsorbed. Each fragment is alone in its cell on a clean face, where a film that grows is crowded and rough. Energies are electronic, with no zero-point energy unless they say so. The slab is Ni64, with its lowest 32 atoms held, in a cell of 0.85 nm² by 22.5 Å, with a dipole correction. Its k-mesh is 2×2 shifted for structures and 3×3 shifted for energies, which are extrapolated from a Gaussian smearing of 0.2 eV. Each energy had a search for lower electronic states. rev-vdW-DF2's also tested for a magnet, and the other methods have spin only where it found one. Free molecules and solids were relaxed in rev-vdW-DF2 too, in cells and meshes of their own, and each method has one cutoff for them and the slab. Atoms count as bonded within 1.22 times the sum of their covalent radii plus 0.1 Å, and hollows of different stacking aren't told apart. Wavenumbers are with the slab held still, so by the reduced mass the stretch of a bond to one of its atoms is too low, by up to about half where that atom is much the lighter.", "search": "The learned potential PET-MAD relaxed 112 starts, which were made by docking it at random sites. It then tried 96 changes to the lowest. Another learned potential relaxed 144 more starts. DFT relaxed 5 of the proposed structures.", "known_errors": ["Against 9 binding energies of H, O and small molecules on Ru, Rh and Ir, derived from measurements, the mean absolute error was 0.33 eV (29% of the mean size) in rev-vdW-DF2, 0.49 (43%) in r²SCAN+rVV10, 0.33 (29%) in optB88-vdW and 0.29 (25%) in RPBE. In rev-vdW-DF2, all of them were too strong. RPBE's error is mostly that of NH₃ and two alkanes, which it binds too weakly or not at all. In rev-vdW-DF2, 7 differences between them of over 0.2 eV (0.61 on average) were 25% off, and 100% had the right sign. So rev-vdW-DF2 missed our pass mark (0.2 eV and 25%, with differences under 50% off and 85% right in sign). Trends between faces are barely tested. No measured case had a halogen, a precursor or a large ligand, or was on Mo or a compound.", "A random 75 early fragments were searched again, about three times as hard and from another seed. In rev-vdW-DF2 that found a state over 0.1 eV lower (3% of a mean formation energy) in 6 of them, by at most 0.8 eV. The larger ones among them had had about 50 to 65 starts on PET-MAD, where later ones have 112."], "first_starts_that_became_something_else_on_PET-MAD": {"cyclo[CCH(CH3)N(CHCNCCH2)]*": 6, "CH3C(C)NCHCNCCH2* + H*": 4, "[CH2][C][N]1[C][CH][N]2[C]1[CH]2[CH3]*": 2, "[CH3][CH]1[N][CH][C][N]2[C][CH2][C]12*": 1, "others": 7}, "formation_energy_eV": {"reaction": "7 CH4(g) + 2 NH3(g) → CH3CH(C)NCHCNCCH2* + 13.5 H2(g)", "rev-vdW-DF2": 8.95, "r²SCAN+rVV10": 10.16, "optB88-vdW": 8.96, "RPBE": 12.35, "range": "3.40 eV, 34% of their mean size (1.21 eV without RPBE)", "signs": "agree"}, "in_rev-vdW-DF2": {"bonded": "C to 3 Ni (×3); N to 1 Ni (×2); C to 1 Ni (×2)", "bonds_to_the_slab_Å": {"C1–Ni(s)": [1.83, 1.83, 1.88], "N8–Ni(s)": [1.92], "C9–Ni(s)": [2.27], "C11–Ni(s)": [1.94, 1.97, 2.31], "N12–Ni(s)": [2.02], "C13–Ni(s)": [1.91, 2.13, 2.3], "C14–Ni(s)": [1.99]}, "own_bonds_Å": {"C1–C2": 1.52, "C2–C4": 1.53, "C2–N8": 1.49, "N8–C9": 1.35, "C9–C11": 1.44, "C11–N12": 1.39, "N12–C13": 1.37, "C13–C14": 1.45}, "bader_charge_e": -1.27, "bader_charges_e": {"C1": -0.45, "C2": 0.33, "C4": 0.03, "N8": -0.98, "C9": 0.45, "C11": 0.14, "N12": -1.05, "C13": 0.21, "C14": -0.13}, "work_function_eV": {"clean": 5.33, "with_it": 4.49}, "d_band_centre_of_the_bonded_atoms_when_clean_eV": -1.46, "moment_of_the_cell_μB": {"clean": 41.45, "with_it": 37.19}, "largest_move_of_a_slab_atom_Å": 0.23, "wavenumbers_cm-1": "94 122 168 173 207 229 236 244 306 331 357 389 421 448 457 494 528 552 586 619 632 821 839 883 901 915 1020 1027 1043 1054 1077 1175 1196 1214 1236 1288 1343 1363 1386 1424 1427 2881 2931 2962 2968 3004 3020 3051", "poses_and_their_eV_above_it_on_the_structures_mesh": [["C to 3 Ni (×3); N to 1 Ni (×2); C to 1 Ni (×2)", 0.0], ["C to 3 Ni (×3); N to 1 Ni (×2); C to 1 Ni (×2)", 0.07], ["C to 3 Ni (×3); N to 1 Ni (×2); C to 1 Ni (×2)", 0.08], ["C to 3 Ni; N to 1 Ni; C to 2 Ni (×2); C to 1 Ni", 0.18], ["C to 3 Ni (×3); N to 2 Ni; C to 1 Ni (×2); N to 1 Ni", 0.31]], "structure_Å": "C1 0.00 0.00 1.18; C2 -0.66 -0.51 2.45; H3 0.09 -1.04 3.08; C4 -1.32 0.59 3.28; H5 -2.10 1.09 2.68; H6 -0.57 1.34 3.56; H7 -1.77 0.17 4.19; N8 -1.67 -1.49 1.95; C9 -1.40 -2.79 2.16; H10 -0.65 -3.07 2.92; C11 -2.12 -3.85 1.51; N12 -1.96 -5.16 1.95; C13 -0.91 -5.95 1.58; C14 -0.82 -7.31 2.07; H15 -1.64 -7.67 2.70; H16 0.17 -7.66 2.38; Ni(s) 0.32 -1.29 -0.08; Ni(s) -1.03 0.94 -0.01; Ni(s) 1.39 0.82 0.21; Ni(s) -2.24 -1.21 0.14; Ni(s) -0.96 -3.34 0.00; Ni(s) -2.32 -5.61 0.02; Ni(s) -3.45 -3.43 0.15; Ni(s) -1.03 -7.73 0.13; Ni(s) 0.24 -5.52 0.11"}, "run_times": ["a search for a fragment's poses with the learned potential PET-MAD (80 atoms): 713 s on 16 vCPUs (Intel Xeon).", "relaxations with a learned potential, and not DFT (80 atoms): 34 s on one shared H100.", "rev-vdW-DF2 relaxation of a slab, 6 runs (64 to 80 atoms): 78 to 394 s each on 16 vCPUs (AMD EPYC, Intel Xeon).", "rev-vdW-DF2 single point on a slab, with a search for lower electronic states, 3 runs (64 to 80 atoms): 135 to 168 s each on 16 vCPUs (AMD EPYC, Intel Xeon).", "r²SCAN+rVV10 single point on a slab, with a search for lower electronic states, 2 runs (64 to 80 atoms): 550 to 1,553 s each on 16 vCPUs (Intel Xeon).", "optB88-vdW single point on a slab, with a search for lower electronic states, 2 runs (64 to 80 atoms): 158 to 168 s each on 16 vCPUs (AMD EPYC).", "RPBE single point on a slab, with a search for lower electronic states, 2 runs (64 to 80 atoms): 316 to 379 s each on 16 vCPUs (Intel Xeon).", "rev-vdW-DF2 force constants of an adsorbate by finite differences in the DFT code, 3 runs (80 atoms): 694 to 1,286 s each on 16 vCPUs (AMD EPYC, Intel Xeon)."]}